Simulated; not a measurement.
{"reaction": "[Fe(C₂H₈N₂)(H₂O)₄]²⁺ + C₂H₈N₂ ⇌ [Fe(C₂H₈N₂)₂(H₂O)₂]²⁺ + 2 H₂O", "what": "Binding of C₂H₈N₂, to give Fe(II) with 2 × ethylenediamine, at a net charge of +2", "ligand": {"name": "ethylenediamine", "as_a_neutral_molecule": "C₂H₈N₂", "SMILES_without_its_movable_protons,_and_with_its_donors_numbered": "[NH2:1]CC[NH2:2]"}, "about": "An equilibrium in water at 25 °C and infinite dilution, of the sort that decides what wet etches, cleans and polishes dissolve and keep in solution. A complex here has one central atom, and is given in its lowest form found, with whatever number of bound waters that has. Ions and ligands are crossed to fill series, so many of these species would really precipitate, polymerise or react further, or form too slowly to be seen, and none of that is considered.", "series": ["Binding of C₂H₈N₂, to give M(II) with 2 × ethylenediamine, at a net charge of +2", "Binding of L, with a charge of 0, to give Fe(II) with 2 × L, at a net charge of +2", "Binding of C₂H₈N₂, to give Fe(II) with n × ethylenediamine, at a net charge of +2"], "method": {"solvent": "There are two models of the water, both inside a continuum. The fuller one gives each solute 12 explicit outer waters, beyond any that are bound to its centre. The other has no outer waters. The continuum has no hydrogen bonds, and hydrates small or highly charged ions too weakly, so without outer waters a reaction that neutralises charge is often too favourable by many powers of ten.", "structures": "The learned potential OrbMol-v2, with a cheap continuum and corrections from DFT, searched the number of bound waters, the donors, the protons' places, the shape and the conformation. The lowest forms were then relaxed in B3LYP-D4 by PySCF, in C-PCM water with SMD's radii, with def2-SVP on H to F, def2-TZVP on heavier atoms (less the main groups' f functions), and diffuse functions on N, chalcogens and halogens. They were ranked by their free energy in ωB97M-V, the main method, less 8 kJ/mol for each bound water, which is our estimate of its gain from outer waters. The lowest was given outer waters, as were any close second and any likely form with one or two more bound waters, which may last only among outer ones. The lowest of those was then taken, by that method and the potential's vibrations, or by DFT's own where those were in doubt. It's used in every method. The model with no outer waters uses the form from which that cluster was begun, which needn't be its own lowest. Except under its clusters, a species is described below as it is with no outer waters.", "outer_waters": "The learned potential searched about 250 arrangements of the outer waters on that form, and B3LYP-D4 relaxed the whole of the likeliest cluster in which the solute keeps its protons and ligands. Its vibrations are from one-sided differences of DFT's forces, less the potential's estimate of their anharmonic error. A solute X has the chemical potential of X(H₂O)₁₂, less that of (H₂O)₁₂ at a twelfth of the liquid's concentration. One minimum so stands for the liquid's many arrangements. Bound waters may come off as it relaxes, which leaves more than 12 outer ones, and those further ones are subtracted at water's own chemical potential. The solute's conformation isn't searched again among the waters, so it may keep an inner hydrogen bond that they would really open. A free ligand, or an ion with only water's ligands, usually has the mean of two or three independent searches. Any CCSD(T) value with outer waters is ωB97M-V's, plus what CCSD(T) changes in the reaction without them, in which each proton is for this counted as H₃O⁺ less H₂O. There is none if a species has another form among the waters.", "free_energies": "All methods share the terms for nuclear motion: a rigid rotor with B3LYP-D4's unscaled harmonic vibrations, from differences of its forces, with Grimme's free-rotor entropy for modes under about 100 cm⁻¹. Small imaginary wavenumbers, which waters' nearly free turns often give, count as real. The terms include the spin's multiplicity and the symmetry number, which for a complex and its clusters is that of its donors on the nearest ideal polyhedron, halved if it's chiral and its ligand isn't. A linear complex has the whole molecule's, if that is larger. Other forms, conformers and orbital degeneracy aren't counted. Solutes are at 1 mol/L, and water is the pure liquid.", "energies": "Final energies are single points by PySCF, in the def2-TZVPD basis with density fitting, in SMD's continuum of water at 25 °C, with SMD18's radii for Br and I and at least 2 Å for each metal. Elements past Kr have def2's scalar-relativistic core potentials, and there is no other relativity, no spin–orbit coupling and no counterpoise correction. The second continuum is C-PCM, with 1.2 times the van der Waals radii (1.32 Å for H, and at least 2.4 Å for metals) and no surface tensions. The values in a vacuum are on the same structures. There most ions with two or more negative charges don't bind their last electrons, which only the basis holds in. Open shells are unrestricted. Several fillings of the centre's open shell were tried where its levels lie close.", "water": "With outer waters, a water molecule's chemical potential is the step from (H₂O)₁₂ to (H₂O)₁₃, by the means of about 16 searches of each. Without them, it's that of one molecule in the continuum, at 55.34 mol/L.", "properties": "Charges, spins and Wiberg's bond orders are of ωB97M-V's orbitals in SMD, in intrinsic atomic orbitals that are built on the free atoms' Hartree–Fock orbitals. The frontier levels are that calculation's too, where the lowest empty one is often a diffuse state, and the dipole is about the centre of mass.", "tests": "Of 464 species that were searched again with twice the starts, 13 came out over 14 kJ/mol lower with outer waters, which is 2.5 powers of ten in a constant, and 13 as much higher. The largest fall was 25 kJ/mol. Of 925 searches of outer waters on ions that had several, 1 ended over 25 kJ/mol above their middle one, or the lower of two. Such a stray is left out, but wouldn't be noticed in a complex with a ligand, which nearly always has only one. In 189 reactions with no outer waters, ωB97M-V/def2-QZVPPD was 2.9 kJ/mol from the main method on average (4.2% of their free energies' mean size). In 189 reactions with no outer waters, ωB97M-V by Psi4 was 0.9 kJ/mol from the main method on average (1.3% of their free energies' mean size).", "runs": "The runs below include those on rival forms, whose warnings needn't apply to the forms that are used."}, "doubts": ["Some of these results are doubtful; see the notes after them."], "results": [{"model": "with 12 outer waters", "equation": "[Fe(C₂H₈N₂)(H₂O)₄]²⁺ + C₂H₈N₂ ⇌ [Fe(C₂H₈N₂)₂(H₂O)₂]²⁺ + 2 H₂O", "known_error": "Against 553 binding constants that were measured, or follow from measured constants, ωB97M-V's values with 12 outer waters were 2.5 powers of ten off on average (50% of their mean size), with a mean error of +1.8. The other methods' average misses were: PBE0-D3(BJ) 3.3, r²SCAN-D4 2.9, CCSD(T) 2.5 (on 131). Between like-charged cases that differ only in the ion or the ligand, the 2741 changes were off by 67% of their measured mean size, and 92% of the 1754 of a power of ten or more had the right sign. Within one oxidation state, the 2708 changes were off by 67% of their measured mean size, and 92% of the 1736 of a power of ten or more had the right sign. The check of ωB97M-V, whose marks were 2 powers of ten, 50% and 85%, was missed. For the 172 with a ligand that we class, like this one, as binding by two donors, the mean error was +2.3, with a standard deviation of 1.8. For the 78 with this case's charges, the mean error was +2.4, with a standard deviation of 1.8. For the 8 with this ion, the mean error was +4.6, with a standard deviation of 3.8. For the 21 with this ligand, the mean error was +2.8, with a standard deviation of 1.6.", "scatter": "Independent searches of one solute's outer waters scatter by about 6 kJ/mol, which here is a standard deviation of about 1.5 in the value.", "log₁₀ K of binding": {"ωB97M-V": 7.6, "PBE0-D3(BJ)": 7.9, "r²SCAN-D4": 6.8}, "agreement": "The 3 methods agree in sign, and span 1.1, or 14% of ωB97M-V's value. They share the structures and the model of the water, whose errors aren't in that spread."}, {"model": "with no outer waters", "equation": "[Fe(C₂H₈N₂)(H₂O)₄]²⁺ + C₂H₈N₂ ⇌ [Fe(C₂H₈N₂)₂(H₂O)₂]²⁺ + 2 H₂O", "known_error": "Against 553 binding constants that were measured, or follow from measured constants, ωB97M-V's values with no outer waters were 9.3 powers of ten off on average (185% of their mean size), with a mean error of +9.3. The other methods' average misses were: PBE0-D3(BJ) 10.0, r²SCAN-D4 10.1, LC-ωPBE-D3(BJ) 10.4, CCSD(T) 9.1 (on 188). Between like-charged cases that differ only in the ion or the ligand, the 2741 changes were off by 121% of their measured mean size, and 93% of the 1754 of a power of ten or more had the right sign. Within one oxidation state, the 2708 changes were off by 120% of their measured mean size, and 93% of the 1736 of a power of ten or more had the right sign. The check of ωB97M-V, whose marks were 2 powers of ten, 50% and 85%, was missed. For the 172 with a ligand that we class, like this one, as binding by two donors, the mean error was +9.8, with a standard deviation of 4.6. For the 78 with this case's charges, the mean error was +4.3, with a standard deviation of 3.5. For the 8 with this ion, the mean error was +8.9, with a standard deviation of 8.7. For the 21 with this ligand, the mean error was +5.5, with a standard deviation of 1.2.", "log₁₀ K of binding": {"ωB97M-V": 8.5, "PBE0-D3(BJ)": 9.5, "r²SCAN-D4": 8.4, "LC-ωPBE-D3(BJ)": 10.7}, "agreement": "The 4 methods agree in sign, and span 2.3, or 27% of ωB97M-V's value. They share the structures and the model of the water, whose errors aren't in that spread.", "in_another_continuum": {"ωB97M-V in C-PCM": 11.1}}], "free_energy's_parts_kJ_per_mol": {"ωB97M-V energy in a vacuum": -89.3, "ωB97M-V SMD solvation": 41.3, "B3LYP-D4 nuclear motion, with spin and symmetry": -0.7, "total with no outer waters": -48.7, "ωB97M-V change to the model with outer waters": 5.6, "total with 12 outer waters": -43.1}, "species": [{"species": "[Fe(C₂H₈N₂)(H₂O)₄]²⁺", "spin": "quintet", "spins_tried": ["quintet"], "ωB97M-V_⟨S²⟩": 6.006, "coordination_number": 6, "shape": "octahedral", "opposite_each_other": ["H₂O and H₂O", "H₂O and amine N of C₂H₈N₂", "H₂O and amine N of C₂H₈N₂"], "bonds_to_the_centre": [{"donor": "amine N of C₂H₈N₂", "B3LYP-D4_lengths_Å": [2.182, 2.186], "ωB97M-V_bond_orders": [0.21, 0.2]}, {"donor": "H₂O", "B3LYP-D4_lengths_Å": [2.166, 2.178, 2.19, 2.192], "ωB97M-V_bond_orders": [0.16, 0.15, 0.14, 0.14]}], "ωB97M-V_charges_e": {"Fe": 1.41, "C₂H₈N₂": 0.25, "H₂O, on average": 0.09}, "ωB97M-V_spin_on_the_centre": 3.78, "most_positive_proton": {"on": "O", "ωB97M-V_charge_e": 0.435, "B3LYP-D4_bond_length_Å": 0.971}, "ωB97M-V_levels_eV": {"highest filled": -8.653, "lowest empty": 0.462}, "ωB97M-V_dipole_D": 2.6, "ωB97M-V_SMD_solvation_energy_kJ_per_mol": -835.0, "B3LYP-D4_zero_point_energy_kJ_per_mol": 553.8, "symmetry_number": 2, "searched": {"relaxations by the learned potential": 528, "constitutions ranked by DFT": 42, "forms that DFT began to relax": 10}, "other_forms": [{"form": "[Fe(C₂H₈N₂)(H₂O)₃]²⁺", "spin": "quintet", "shape": "trigonal bipyramidal", "donors": {"amine N of C₂H₈N₂": 2, "H₂O": 3}, "free_energy_above_it_with_no_outer_waters_kJ_per_mol": {"ωB97M-V": 16.1, "PBE0-D3(BJ)": 12.2, "r²SCAN-D4": 16.1, "LC-ωPBE-D3(BJ)": 11.1}}, {"form": "[Fe(C₂H₈N₂)(H₂O)₅]²⁺", "spin": "quintet", "shape": "octahedral", "donors": {"amine N of C₂H₈N₂": 1, "H₂O": 5}, "free_energy_above_it_with_no_outer_waters_kJ_per_mol": {"ωB97M-V": 36.5, "PBE0-D3(BJ)": 33.3, "r²SCAN-D4": 30.5, "LC-ωPBE-D3(BJ)": 41.0}}], "its_clusters_with_outer_waters": [{"hydrogen_bonds_given_to_the_outer_waters": 9, "hydrogen_bonds_taken_from_them": 4, "ωB97M-V_charge_on_them_e": 0.36, "B3LYP-D4_bonds_to_the_centre_Å": {"amine N of C₂H₈N₂": [2.182, 2.206], "H₂O": [2.178, 2.202, 2.211, 2.228]}, "ωB97M-V_chemical_potential_less_that_with_no_outer_waters_kJ_per_mol": -12.2}]}, {"species": "C₂H₈N₂", "spin": "singlet", "most_positive_proton": {"on": "N", "ωB97M-V_charge_e": 0.289, "B3LYP-D4_bond_length_Å": 1.022}, "ωB97M-V_most_negative_donor's_charge_e": -0.72, "ωB97M-V_levels_eV": {"highest filled": -8.885, "lowest empty": 1.43}, "ωB97M-V_dipole_D": 0.48, "ωB97M-V_SMD_solvation_energy_kJ_per_mol": -39.3, "B3LYP-D4_zero_point_energy_kJ_per_mol": 288.7, "symmetry_number": 2, "searched": {"relaxations by the learned potential": 132, "constitutions ranked by DFT": 1, "forms that DFT began to relax": 5}, "its_clusters_with_outer_waters": [{"hydrogen_bonds_given_to_the_outer_waters": 0, "hydrogen_bonds_taken_from_them": 2, "ωB97M-V_charge_on_them_e": -0.24, "ωB97M-V_chemical_potential_less_that_with_no_outer_waters_kJ_per_mol": 13.5}, {"hydrogen_bonds_given_to_the_outer_waters": 1, "hydrogen_bonds_taken_from_them": 2, "ωB97M-V_charge_on_them_e": -0.2, "ωB97M-V_chemical_potential_less_that_with_no_outer_waters_kJ_per_mol": 15.6}, {"hydrogen_bonds_given_to_the_outer_waters": 1, "hydrogen_bonds_taken_from_them": 2, "ωB97M-V_charge_on_them_e": -0.24, "ωB97M-V_chemical_potential_less_that_with_no_outer_waters_kJ_per_mol": 13.2}]}, {"species": "[Fe(C₂H₈N₂)₂(H₂O)₂]²⁺", "spin": "quintet", "spins_tried": ["quintet", "singlet"], "ωB97M-V_⟨S²⟩": 6.007, "coordination_number": 6, "shape": "octahedral", "opposite_each_other": ["H₂O and amine N of C₂H₈N₂", "H₂O and amine N of C₂H₈N₂", "amine N of C₂H₈N₂ and amine N of C₂H₈N₂"], "bonds_to_the_centre": [{"donor": "amine N of C₂H₈N₂", "B3LYP-D4_lengths_Å": [2.189, 2.193, 2.224, 2.229], "ωB97M-V_bond_orders": [0.2, 0.2, 0.18, 0.18]}, {"donor": "H₂O", "B3LYP-D4_lengths_Å": [2.21, 2.221], "ωB97M-V_bond_orders": [0.14, 0.13]}], "ωB97M-V_charges_e": {"Fe": 1.37, "C₂H₈N₂, on average": 0.24, "H₂O, on average": 0.08}, "ωB97M-V_spin_on_the_centre": 3.77, "most_positive_proton": {"on": "O", "ωB97M-V_charge_e": 0.431, "B3LYP-D4_bond_length_Å": 0.97}, "ωB97M-V_levels_eV": {"highest filled": -8.321, "lowest empty": 0.62}, "ωB97M-V_dipole_D": 1.79, "ωB97M-V_SMD_solvation_energy_kJ_per_mol": -771.3, "B3LYP-D4_zero_point_energy_kJ_per_mol": 726.9, "symmetry_number": 1.0, "searched": {"relaxations by the learned potential": 528, "constitutions ranked by DFT": 33, "forms that DFT began to relax": 17}, "other_forms": [{"form": "[Fe(C₂H₈N₂)₂(H₂O)]²⁺", "spin": "quintet", "shape": "trigonal bipyramidal", "donors": {"amine N of C₂H₈N₂": 4, "H₂O": 1}, "free_energy_above_it_with_no_outer_waters_kJ_per_mol": {"ωB97M-V": 13.2, "PBE0-D3(BJ)": 7.8, "r²SCAN-D4": 11.5, "LC-ωPBE-D3(BJ)": 6.9}}, {"form": "[Fe(C₂H₈N₂)₂(H₂O)₂]²⁺", "spin": "singlet", "shape": "octahedral", "donors": {"amine N of C₂H₈N₂": 4, "H₂O": 2}, "free_energy_above_it_with_no_outer_waters_kJ_per_mol": {"ωB97M-V": 48.0, "PBE0-D3(BJ)": 97.6, "r²SCAN-D4": 46.5, "LC-ωPBE-D3(BJ)": 67.7}}], "B3LYP-D4_harmonic_wavenumbers_cm⁻¹": "50 61 69 88 92 99 115 122 133 156 158 203 216 240 255 282 285 289 303 321 328 397 406 457 468 492 502 519 529 596 601 866 868 880 880 960 961 1001 1004 1009 1013 1066 1068 1094 1096 1119 1122 1269 1270 1301 1302 1334 1334 1385 1386 1419 1419 1456 1457 1463 1464 1583 1584 1585 1587 1590 1592 3043 3044 3051 3051 3095 3096 3109 3110 3478 3478 3479 3482 3551 3551 3551 3554 3757 3759 3834 3838", "B3LYP-D4_atoms_Å": "Fe 0.000 0.000 0.000; N -1.061 -1.749 -0.885; C -0.047 -2.593 -1.551; C 1.207 -2.666 -0.689; N 1.709 -1.300 -0.425; H -1.791 -1.484 -1.548; H -1.530 -2.281 -0.148; H -0.419 -3.610 -1.754; H 0.197 -2.128 -2.519; H 1.966 -3.294 -1.182; H 0.966 -3.131 0.280; H 2.406 -1.314 0.323; H 2.191 -0.938 -1.252; N -0.213 -0.765 2.078; C -1.580 -0.425 2.521; C -1.929 0.989 2.074; N -1.801 1.095 0.604; H -0.058 -1.773 2.148; H 0.473 -0.329 2.698; H -1.696 -0.509 3.614; H -2.276 -1.141 2.057; H -2.942 1.252 2.417; H -1.226 1.705 2.526; H -1.787 2.077 0.318; H -2.622 0.683 0.152; O 1.263 1.692 0.688; O 0.066 0.983 -1.978; H 2.073 1.890 0.193; H 1.524 1.702 1.622; H -0.588 0.705 -2.639; H 0.065 1.953 -2.009", "forms_compared_with_outer_waters": {"about": "Each is from its own search, and as DFT left it. Their free energies are by ωB97M-V and the learned potential's vibrations, and are unsure by about 10 kJ/mol. ", "forms": [{"form": "[Fe(C₂H₈N₂)₂(H₂O)₂]²⁺", "spin": "quintet", "shape": "octahedral", "donors": {"amine N of C₂H₈N₂": 4, "H₂O": 2}, "free_energy_kJ_per_mol": 0}, {"form": "[Fe(C₂H₈N₂)₂(H₂O)₂]²⁺", "spin": "singlet", "shape": "octahedral", "donors": {"amine N of C₂H₈N₂": 4, "H₂O": 2}, "free_energy_kJ_per_mol": 25}]}, "its_clusters_with_outer_waters": [{"hydrogen_bonds_given_to_the_outer_waters": 4, "hydrogen_bonds_taken_from_them": 2, "ωB97M-V_charge_on_them_e": 0.22, "B3LYP-D4_bonds_to_the_centre_Å": {"amine N of C₂H₈N₂": [2.184, 2.197, 2.23, 2.241], "H₂O": [2.176, 2.235]}, "ωB97M-V_chemical_potential_less_that_with_no_outer_waters_kJ_per_mol": -10.6}], "the_first_cluster's_B3LYP-D4_atoms_Å": "Fe 0.000 0.000 0.000; N -0.726 -1.919 -0.901; C 0.429 -2.526 -1.590; C 1.675 -2.393 -0.723; N 1.914 -0.970 -0.411; H -1.490 -1.757 -1.560; H -1.086 -2.557 -0.188; H 0.259 -3.587 -1.838; H 0.583 -1.985 -2.537; H 2.539 -2.851 -1.230; H 1.524 -2.929 0.228; H 2.593 -0.876 0.345; H 2.333 -0.504 -1.218; N -0.097 -0.808 2.077; C -1.489 -0.649 2.540; C -2.038 0.699 2.088; N -1.946 0.812 0.617; H 0.188 -1.786 2.138; H 0.546 -0.285 2.676; H -1.577 -0.736 3.636; H -2.090 -1.458 2.095; H -3.073 0.820 2.446; H -1.436 1.510 2.527; H -2.066 1.785 0.328; H -2.704 0.287 0.175; O 1.033 1.828 0.764; O -0.219 0.890 -1.974; H 1.753 2.127 0.154; H 1.513 1.581 1.592; H -0.916 0.416 -2.495; H -0.505 1.843 -1.975; O 3.124 2.436 -0.854; H 2.852 2.077 -1.744; H 3.406 3.351 -1.002; O 2.613 0.848 2.768; H 3.367 0.767 2.137; H 2.932 1.434 3.470; O 2.205 1.375 -3.135; H 1.336 1.069 -2.781; H 2.740 0.557 -3.292; O 3.690 -0.908 -3.411; H 3.084 -1.664 -3.439; H 4.220 -1.040 -2.584; O -2.362 -0.208 -3.217; H -2.816 0.671 -3.177; H -2.277 -0.410 -4.161; O 4.521 0.716 0.729; H 5.358 1.117 1.007; H 4.093 1.387 0.139; O 1.351 4.039 -3.468; H 1.206 4.300 -4.390; H 1.740 3.140 -3.515; O -0.962 3.475 -2.042; H -0.175 3.797 -2.540; H -0.858 3.760 -1.096; O 5.204 -1.239 -1.134; H 4.956 -0.580 -0.442; H 4.990 -2.100 -0.745; O -3.344 2.315 -2.811; H -3.754 2.799 -3.543; H -2.521 2.814 -2.596; O -0.732 3.942 0.613; H -0.081 3.224 0.786; H -0.287 4.776 0.882; O 0.447 6.368 1.332; H 1.306 6.518 0.906; H 0.632 6.444 2.282"}], "notes_on_the_results": {"doubts": ["C₂H₈N₂: In a cluster with outer waters: It has an imaginary wavenumber of 102i cm⁻¹, which was counted as real, so it may not be a minimum."]}, "run_times": ["a search by a learned potential (OrbMol-v2, with a cheap continuum), with single points by B3LYP-D4 in C-PCM water in PySCF, 3 runs (3 to 31 atoms): 18 to 792 s each on 8 vCPUs (AMD EPYC).", "relaxation of the likeliest forms by B3LYP-D4 in C-PCM water, in PySCF, 3 runs (28 to 34 atoms): 950 to 2,526 s each on 16 vCPUs (AMD EPYC, Intel Xeon).", "a search by a learned potential (OrbMol-v2, with a cheap continuum), with single points and forces by B3LYP-D4 in C-PCM water in PySCF, 2 runs (31 atoms): 806 to 1,036 s each on 8 vCPUs (AMD EPYC).", "relaxation of the likeliest forms by B3LYP-D4 in C-PCM water, in PySCF, 2 runs (22 atoms): 147 to 277 s each on 8 vCPUs (AMD EPYC, Intel Xeon).", "relaxation of the likeliest forms by B3LYP-D4 in C-PCM water, in PySCF, 2 runs (3 to 12 atoms): 17 to 76 s each on 4 vCPUs (AMD EPYC).", "vibrations by B3LYP-D4 in C-PCM water, in PySCF, 2 runs (3 to 12 atoms): 5 to 132 s each on 4 vCPUs (AMD EPYC).", "def2-TZVPD single points in PySCF, in four functionals in SMD water, and in ωB97M-V also in C-PCM and a vacuum, 17 runs (3 to 31 atoms): 11 to 1,793 s each on 4 vCPUs (AMD EPYC, Intel Xeon).", "vibrations by B3LYP-D4 in C-PCM water, in PySCF, 6 runs (22 to 31 atoms): 533 to 1,533 s each on 16 vCPUs (AMD EPYC, Intel Xeon).", "a search of outer waters by a learned potential (OrbMol-v2, with a cheap continuum), 6 runs (48 to 67 atoms): 456 to 1,341 s each on 32 vCPUs (AMD EPYC, Intel Xeon).", "relaxation with outer waters by B3LYP-D4 in C-PCM water, in PySCF, 3 runs (61 to 67 atoms): 1,261 to 1,978 s each on 32 vCPUs (AMD EPYC).", "def2-TZVPD single points in PySCF, in three functionals in SMD water, 3 runs (61 to 67 atoms): 1,151 to 2,139 s each on 32 vCPUs (AMD EPYC, Intel Xeon).", "vibrations with outer waters by B3LYP-D4 in C-PCM water, in PySCF, 12 runs (48 to 67 atoms): 1,394 to 5,626 s each on 32 vCPUs (AMD EPYC, Intel Xeon).", "relaxation with outer waters by B3LYP-D4 in C-PCM water, in PySCF, 3 runs (48 atoms): 734 to 1,024 s each on 16 vCPUs (AMD EPYC).", "def2-TZVPD single points in PySCF, in three functionals in SMD water, 3 runs (48 atoms): 549 to 678 s each on 16 vCPUs (AMD EPYC).", "a search by a learned potential (OrbMol-v2, with a cheap continuum), with single points and forces by B3LYP-D4 in C-PCM water in PySCF, 2 runs (37 atoms): 1,095 to 1,293 s each on 16 vCPUs (AMD EPYC).", "def2-TZVPD single points in PySCF, in four functionals in SMD water, and in ωB97M-V also in C-PCM and a vacuum (34 atoms): 1,153 s on 8 vCPUs (Intel Xeon)."]}